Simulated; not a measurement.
{"formula": "C12H21F2NO3S", "space_group": "P2_1", "property": "refractive index and optical absorption", "method": {"name": "r²SCAN+rVV10 by independent particles, moved to HSE06's gap, without excitons, local fields, phonons or spin–orbit coupling", "program": "dft", "known_error": "In our tests on three crystals of molecules or rare-gas atoms the refractive index was 6 to 9% too high, partly because their relaxed cells are denser than the measured ones."}, "notes": ["The onsets rest on HSE06's gap, which is too narrow in such crystals, and leave out excitons, which lower a real edge and so take back much of that error, or reverse it. In our two tests, that gap lay 0.3 and 0.4 eV above the measured edge of absorption.", "Coordinates of k are in the reciprocal axes of the conventional cell.", "The remaining notes are on the crystal's structure and ground state.", "In a crystal of molecules, the gap in r²SCAN+rVV10 was typically 35 to 45% narrower than by G₀W₀ in our tests."], "structure": {"cell": {"a": 9.11, "b": 9.352, "c": 9.154, "beta": 113.98}, "sites": [["C", "2a", 0.0061, 0, 0.2332], ["C", "2a", 0.0137, 0.1455, 0.1579], ["C", "2a", 0.0957, 0.1414, 0.0453], ["C", "2a", 0.1548, 0.5325, 0.3671], ["C", "2a", 0.1606, 0.6931, 0.9288], ["C", "2a", 0.1699, 0.9322, 0.3224], ["C", "2a", 0.2145, 0.2295, 0.0568], ["C", "2a", 0.2799, 0.4815, 0.5271], ["C", "2a", 0.3478, 0.873, 0.9338], ["C", "2a", 0.3555, 0.98, 0.8141], ["C", "2a", 0.3769, 0.6041, 0.631], ["C", "2a", 0.3889, 0.3689, 0.5025], ["H", "2a", 0.0524, 0.0619, 0.9506], ["H", "2a", 0.0646, 0.4252, 0.8613], ["H", "2a", 0.0742, 0.221, 0.2545], ["H", "2a", 0.0147, 0.5849, 0.5646], ["H", "2a", 0.0755, 0.4452, 0.3027], ["H", "2a", 0.0805, 0.6189, 0.3803], ["H", "2a", 0.1659, 0.8433, 0.3983], ["H", "2a", 0.2163, 0.5722, 0.2942], ["H", "2a", 0.2594, 0.3102, 0.1498], ["H", "2a", 0.2702, 0.2249, 0.9724], ["H", "2a", 0.2624, 0.0615, 0.7881], ["H", "2a", 0.2986, 0.686, 0.6454], ["H", "2a", 0.3193, 0.2784, 0.4344], ["H", "2a", 0.3374, 0.9279, 0.7014], ["H", "2a", 0.3718, 0.9212, 0.0498], ["H", "2a", 0.4304, 0.7836, 0.9518], ["H", "2a", 0.4586, 0.5671, 0.7496], ["H", "2a", 0.4504, 0.6515, 0.5746], ["H", "2a", 0.4529, 0.4171, 0.4366], ["H", "2a", 0.478, 0.3294, 0.6165], ["H", "2a", 0.4727, 0.0324, 0.8604], ["O", "2a", 0.0748, 0.2747, 0.5241], ["O", "2a", 0.1849, 0.8172, 0.8709], ["O", "2a", 0.2625, 0.625, 0.0337], ["N", "2a", 0.0751, 0.5203, 0.6606], ["S", "2a", 0.1804, 0.3839, 0.6385], ["F", "2a", 0.2303, 0.8828, 0.2174], ["F", "2a", 0.2767, 0.0311, 0.418]], "relaxed_in": "r²SCAN+rVV10", "starting_structure": "a measured one from the Crystallography Open Database"}, "values": {"refractive_index_at_long_wavelengths": 1.58, "electronic_permittivity": 2.51, "refractive_index_at_589_nm": 1.6, "refractive_index_at_589_nm_by_polarisation": {"at 36° from c": 1.56, "along b": 1.61, "at 12° from a": 1.62}, "birefringence_at_long_wavelengths": 0.051, "birefringence_at_589_nm": 0.057, "abbe_number": 54, "onset_of_direct_absorption_at_1_per_μm_eV": 5.68, "onset_above_band_gap_eV": 0.01, "onset_of_direct_absorption_at_10_per_μm_eV": 6.18, "direct_absorption_at_589_nm_per_μm": 0, "efficiency_of_an_ideal_solar_cell_0.5_μm_thick_by_direct_absorption_percent": 0.0}, "ground_state": {"method": "r²SCAN+rVV10", "program": "dft", "energy_above_hull_meV_per_atom": 205, "magnetic_order": "none"}, "notes_on_the_results": {"notes": ["Every transition is moved up by 1.14 eV, which makes the least direct gap 5.68 eV, as in HSE06. That is also its band gap, to within 0.02 eV.", "The transition across r²SCAN+rVV10's least direct gap, at the zone-boundary point k = (0.5, 0, 0), is weak: its Kane energy 2|p|²/m is 0.05 eV, as a mean over polarisations. The first transition at that point whose mean Kane energy is 1 eV or more lies 2.48 eV higher.", "Some polarisation reaches 1 per μm at 5.68 eV, and at 6.43 eV all of them do, a spread of 0.75 eV. The first polarisation lies at 5° from c and the last nearly perpendicular to the ab plane, 36° apart. In between, the strongest absorption falls back to 0.00 per μm, at 6.01 eV.", "Up to 13 eV, the mean ε₂, smoothed by 0.1 eV, has peaks of 1.0 at 6.2 eV, 1.2 at 7.0 eV, 1.2 at 8.2 eV and 1.9 at 10.1 eV.", "The remaining notes are on the crystal's structure and ground state.", "Its volume ends 6% smaller than in the measured structure from which it began. The calculation leaves out thermal and zero-point expansion."]}, "run_times": {"this_property": ["HSE06 single point with band energies (80 atoms, 8 k-points, bands at 4 k-points): 45 s on 32 vCPUs (Intel Xeon).", "r²SCAN+rVV10 single point with independent-particle optics (80 atoms, 3×3×3 k-mesh, 293 bands, k·p interpolation between the k-points): 2.1 min on 16 vCPUs (Intel Xeon).", "r²SCAN+rVV10 single point with independent-particle optics (80 atoms, 3×3×3 k-mesh, 1 k-point for the optics, 125 empty bands): 92 s on 16 vCPUs (Intel Xeon).", "Together these used 82 vCPU-minutes."]}}